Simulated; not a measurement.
{"formula": "(NH4)3P3O6N3H3·H2O", "space_group": "P2_1", "property": "relaxed structure and formation energy", "method": {"name": "r²SCAN+rVV10", "program": "dft", "known_error": "On molecular and organic crystals with hydrogen in our tests, none with a Hubbard U, it put 14 formation energies 0.1 eV per atom below their measured enthalpies, and made volumes 5% too small, on average. Its competing phases and elements may have used any of our builds. Put on one zero, their energies agreed within 0.13 meV per atom in nine of ten, but about one magnetic run in fifty ended in another state."}, "notes": ["The hull is built from a list of measured and predicted phases of these elements, in the same method. Most of those were relaxed by a learned potential and then loosely by DFT, which in a few left the potential's cell as it was.", "The formation energy leaves out zero-point energy, which matters with so much hydrogen, and in our tests those of compounds rich in N–H bonds lay 0.06 to 0.19 eV per atom below their measured enthalpies.", "The cohesive energy is relative to free atoms, and not to free molecules.", "A label such as P1 counts that element's sites, in the structure's order.", "In a crystal of molecules, the gap in r²SCAN+rVV10 was typically 35 to 45% narrower than by G₀W₀ in our tests."], "structure": {"cell": {"a": 6.512, "b": 12.856, "c": 6.899, "beta": 103.13}, "sites": [["P", "2a", 0.019, -0.0056, 0.2151], ["P", "2a", 0.1107, 0.8593, 0.5804], ["P", "2a", 0.2557, 0.5, 0.5041], ["O", "2a", 0.0013, 0.258, 0.4866], ["O", "2a", 0.1179, 0.4278, 0.9438], ["O", "2a", 0.1596, 0.0713, 0.1413], ["O", "2a", 0.3108, 0.849, 0.7408], ["O", "2a", 0.3427, 0.5799, 0.3869], ["O", "2a", 0.4034, 0.4196, 0.6186], ["O", "2a", 0.4777, 0.7587, 0.1079], ["N", "2a", 0.0398, 0.7248, 0.1273], ["N", "2a", 0.0523, 0.4425, 0.3451], ["N", "2a", 0.1394, 0.5602, 0.6684], ["N", "2a", 0.1731, 0.9203, 0.3876], ["N", "2a", 0.3932, 0.2199, 0.395], ["N", "2a", 0.4799, 0.027, 0.9409], ["H", "2a", 0.0312, 0.2947, 0.9246], ["H", "2a", 0.0284, 0.163, 0.9595], ["H", "2a", 0.0241, 0.7183, 0.2728], ["H", "2a", 0.0679, 0.4368, 0.2005], ["H", "2a", 0.0798, 0.6319, 0.616], ["H", "2a", 0.1989, 0.7291, 0.1306], ["H", "2a", 0.3334, 0.9249, 0.3929], ["H", "2a", 0.3114, 0.1713, 0.285], ["H", "2a", 0.2836, 0.2547, 0.4603], ["H", "2a", 0.3742, 0.4966, 0.9928], ["H", "2a", 0.3862, 0.0372, 0.0413], ["H", "2a", 0.408, 0.973, 0.836], ["H", "2a", 0.425, 0.791, -0.0222], ["H", "2a", 0.462, 0.3156, 0.8026], ["H", "2a", 0.481, 0.2746, 0.3402], ["H", "2a", 0.4998, 0.5964, 0.1248], ["H", "2a", 0.4963, 0.1719, 0.4952]], "relaxed_in": "r²SCAN+rVV10", "before_relaxation": {"source": "a measured one from the Crystallography Open Database", "space_group": "P2_1", "cell": {"a": 6.571, "b": 12.992, "c": 6.924, "beta": 102.13}, "sites": [["P", "2a", 0.0254, 0, 0.2202], ["P", "2a", 0.1074, 0.8634, 0.5793], ["P", "2a", 0.254, 0.5026, 0.5022], ["O", "2a", 0.0006, 0.2636, 0.4922], ["O", "2a", 0.1046, 0.4335, 0.9379], ["O", "2a", 0.1638, 0.0778, 0.1486], ["O", "2a", 0.3, 0.8521, 0.7403], ["O", "2a", 0.3414, 0.5818, 0.3848], ["O", "2a", 0.3993, 0.4243, 0.6178], ["O", "2a", 0.4847, 0.7611, 0.1033], ["N", "2a", 0.0383, 0.7291, 0.1223], ["N", "2a", 0.059, 0.4433, 0.3466], ["N", "2a", 0.1355, 0.5633, 0.663], ["N", "2a", 0.1749, 0.9267, 0.3919], ["N", "2a", 0.3989, 0.2243, 0.4022], ["N", "2a", 0.4845, 0.0242, 0.9433], ["H", "2a", 0.0118, 0.2823, 0.9199], ["H", "2a", 0.0208, 0.1864, 0.9599], ["H", "2a", 0.0282, 0.72, 0.2401], ["H", "2a", 0.0611, 0.4393, 0.2213], ["H", "2a", 0.0814, 0.6229, 0.6147], ["H", "2a", 0.168, 0.7267, 0.1209], ["H", "2a", 0.2951, 0.9192, 0.3897], ["H", "2a", 0.326, 0.1817, 0.3028], ["H", "2a", 0.3474, 0.2625, 0.4568], ["H", "2a", 0.3998, 0.5094, 0.9969], ["H", "2a", 0.4182, 0.0413, 0.0153], ["H", "2a", 0.4183, 0.9786, 0.8629], ["H", "2a", 0.4403, 0.7867, 0.002], ["H", "2a", 0.4582, 0.3098, 0.8214], ["H", "2a", 0.4632, 0.2726, 0.3412], ["H", "2a", 0.4837, 0.5695, 0.1428], ["H", "2a", 0.4928, 0.1866, 0.4902]]}}, "values": {"formation_energy_eV_per_atom": -1.005, "energy_above_hull_meV_per_atom": 14, "cohesive_energy_eV_per_atom": 4.01, "band_gap_eV": 5.23, "gap_is_direct": true, "least_direct_gap_eV": 5.23, "density_g_per_cm3": 1.81, "volume_Å3_per_atom": 8.52, "magnetic_order": "none", "dimensions_of_bonding": 0, "is_polar": true, "nearest_neighbours_Å": {"O–H": 0.98, "N–H": 1.02, "P–O": 1.5}, "neighbours": {"P1, P2 and P3": "2 O at 1.50 to 1.51 Å (115 to 119° apart) and 2 N at 1.67 to 1.69 Å", "O1, O2, O3, O4, O5 and O6": "1 P at 1.50 to 1.51 Å", "O7": "2 H at 0.98 Å (106° apart)", "N1, N5 and N6": "4 H at 1.02 to 1.05 Å", "N2, N3 and N4": "1 H at 1.03 to 1.04 Å and 2 P at 1.67 to 1.69 Å (P–N–P 121 to 128°)", "H1, H2, H3, H4, H5, H6, H8, H9, H10, H11, H12 and H15": "1 N at 1.03 to 1.04 Å, facing 1 O at 1.78 to 1.90 Å (N–H···O 147 to 176°)", "H7 and H17": "1 N at 1.04 to 1.05 Å, facing 1 O at 1.67 to 1.74 Å (N–H···O 168 to 173°)", "H13 and H14": "1 O at 0.98 Å, facing 1 O at 1.80 to 1.82 Å (O–H···O 168 to 176°)", "H16": "1 N at 1.02 Å, facing 1 O at 2.09 Å (N–H···O 149°)"}, "lowest_mixture_of_other_formulas": [{"formula": "(NH4)4P2O7", "space_group": "C2/c", "share_of_atoms": 0.879, "formation_energy_eV_per_atom": -1.087, "structure_is_from": "the Materials Project"}, {"formula": "PN2H", "space_group": "P2_12_12_1", "share_of_atoms": 0.121, "formation_energy_eV_per_atom": -0.521, "structure_is_from": "the Materials Project"}], "energy_above_that_mixture_meV_per_atom": 14}, "measured": ["The calculation began from the structure of COD 2005632 (Stock and Schnick, Acta Crystallographica C, 1996, doi:10.1107/S0108270196006907)."], "notes_on_the_results": {"notes": ["DFT reaches this structure both by itself and after a learned potential has taken the relaxation's first steps. No distortion of lower symmetry was looked for, except any that an order of spins or orbitals brings, so the crystal may be unstable against one.", "Through its 2 O and 2 N, each P shares corners with 2 P (P–N–P 121 to 128°).", "The strongest bonds, judged by their lengths, form separate P₃O₆N₃H₃, NH₄ and H₂O groups, and the shortest contact between those is O–H at 1.67 Å. Between atoms other than H it is O–N at 2.70 Å.", "The formation energy is relative to black P (measured enthalpies usually start from red P or else from white P, which lies higher), O₂ molecules, N₂ molecules and H₂ molecules.", "No other structure of this formula was found to lie lower.", "No moments survive from a start with parallel spins.", "The band gap is direct, at Γ."]}, "run_times": {"relaxation_and_ground_state": ["The learned potential PET-MAD, first guess at the structure, which DFT may not use (66 atoms): 29 s on 4 vCPUs (Intel Xeon).", "r²SCAN+rVV10 single point, 2 runs (66 atoms, 18 k-points, spin-polarised): 22 to 25 s each on 16 vCPUs.", "r²SCAN+rVV10 relaxation, 4 runs (66 atoms): from 15 s (12 k-points, 4 steps) to 49 s (18 k-points, 8 steps) on 16 vCPUs, summing to 1.9 min.", "r²SCAN+rVV10 single point with band energies, 2 runs (66 atoms, 18 k-points): 17 s (bands at 5 k-points) and 38 s (bands at 69 k-points) on 16 vCPUs (AMD EPYC).", "Together these used 59 vCPU-minutes."]}}